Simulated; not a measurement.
{"formula": "Sc4GaC2S", "space_group": "P-6m2", "property": "optical response and colour of a metal", "method": {"name": "r²SCAN", "program": "dft", "known_error": "In our tests on 21 metals, its reflectance near 633 nm missed the measured one by 4 percentage points in the median, but by 19 to 28 in copper, TiN and AuAl₂, and in an earlier test by 38 in VN."}, "notes": ["The spectrum is that of independent particles, without local fields or spin–orbit coupling. The free electrons' damping isn't calculated, but taken as 0.1 eV. The transitions between bands are smeared by 0.1 eV, and their lifetimes, which would smooth peaks and dips, are left out.", "A reflectance is a flat surface's at normal incidence, and the colour is that of its mirror reflection in daylight. They and ε are means over polarisations. The film is free-standing and has that mean ε, and the sunlight is AM1.5G. The sphere is far smaller than the wavelength, and a value for a range is a mean over photon energy. The dip is the lowest clear local minimum from 390 to 750 nm, and its place is only rough.", "The lowest plasmon is taken as the first energy at which ε₁ rises through zero with an ε₂ under 2, or under 5 if that zero is sharp. The strongest peak of energy loss can lie far higher. Over 8 eV ε₁ often grazes zero, so the plasmon can be many eV wide, and another zero could have counted. Its energy hasn't been tested against measurement."], "caution": "The crystal's structure or ground state is in some doubt; see the notes after the results.", "values": {"unscreened_plasma_energy_of_free_electrons_eV": 2.97, "least_unscreened_plasma_energy_over_polarisations_eV": 0.16, "polarisation_of_plasmon_and_onset": "across c", "lowest_plasmon_eV": 14.6, "interband_onset_eV": 0.42, "reflectance_percent": {"450 nm": 35, "550 nm": 41, "633 nm": 44, "650 nm": 45}, "permittivity_at_633_nm": {"ε1": 5.2, "ε2": 11}, "dip_in_reflectance": {"wavelength_nm": 400, "reflectance_percent": 29}, "interband_ε2": {"0.5 eV": 3.2, "0.75 eV": 7.9, "1 eV": 11, "1.25 eV": 19, "1.5 eV": 13, "2 eV": 11, "3 eV": 7.1, "5 eV": 8.3}, "colour_CIELAB": {"L*": 70, "a*": -2, "b*": 8, "C*": 8}, "sunlight_absorbed_by_an_opaque_piece_percent": 57, "daylight_through_a_10_nm_film_percent": 36, "width_of_hyperbolic_range_eV": 0.31, "absorption_of_a_small_sphere_in_water_um2_per_um3": {"400 to 700 nm": 18, "700 to 1350 nm": 5.5}, "mean_interband_ε2_from_800_to_2500_nm": 12}, "structure": {"cell": {"a": 3.379, "c": 13.296}, "sites": [["Sc", "2g", 0, 0, 0.3666], ["Sc", "2h", "1/3", "2/3", 0.182], ["Ga", "1a", 0, 0, 0], ["C", "2i", "2/3", "1/3", 0.2732], ["S", "1d", "1/3", "2/3", 0.5]], "relaxed_in": "r²SCAN", "starting_structure": "a calculated one from the Open Quantum Materials Database"}, "ground_state": {"method": "r²SCAN", "program": "dft", "energy_above_hull_meV_per_atom": 52, "magnetic_order": "none", "kind_of_order_is_decided_in_this_method": false}, "notes_on_the_results": {"notes": ["The free electrons' plasma energy is 2.97 eV (3.6 across c and 0.2 along c). The plasmon is given for light polarised across c, where the crystal conducts best. That polarisation's ε₁ first rises through zero at 0.72 eV, but with an ε₂ of 11 that is too damped to count as a plasmon. The lowest zero that is sharp, or has little loss, is the plasmon at 14.60 eV.", "Up to 8 eV, the mean ε₂ of the transitions between bands has local peaks of 19 at 1.2 eV and 9.9 at 3.6 eV. For light polarised across c, the ε₂ of the transitions between bands first reaches 1 at 0.42 eV. A clear window, in which it stays under 1 just above the plasmon, is looked for only where the plasmon lies under 5 eV.", "At 633 nm, by axis, ε is −0.41 + 11i across c and 16 + 11i along c. Depending on the polarisation, it reflects 45% across c and 42% along c, a contrast of 3 points.", "Between 0.5 and 5 eV, a small sphere of it in water absorbs with its most prominent peak at 2.80 eV, where its cross-section for each volume is 24 μm² per μm³ and ε is 1.3 + 7.3i for the polarisation that absorbs most. By 5 eV that cross-section has risen further, to 48. The sphere's plasmon needs ε₁ near −3.5 and a small ε₂.", "From 0.3 eV, the lowest energy that is looked at, to 0.61 eV the crystal is hyperbolic: ε₁ is negative for one polarisation and positive for another, and in both larger in size than ε₂. The loss matters least at 0.39 eV, where ε is −60 + 22i across c and 22 + 3.4i along c. Its upper end is set by the negative ε₁, and just beyond it ε is −8.8 + 9.7i across c.", "The remaining notes are on the crystal's structure and ground state.", "The magnetic order is undecided, since the lowest states are too close to rank with confidence."]}, "run_times": {"this_property": ["r²SCAN single point with independent-particle optics (8 atoms, 676 k-points, 96 bands, k·p interpolation between the k-points): 75 s on 4 vCPUs (AMD EPYC)."]}}